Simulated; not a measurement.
{"formula": "SbPS4", "space_group": "P-1", "property": "point defect", "of": {"defect": "F on S's site", "site": ["S", "2i", 0.2424, 0.6308, 0.6615]}, "method": {"name": "r²SCAN+rVV10 supercell at one k-point, searched from several starting structures in PBEsol, corrected for its size, and set against HSE06's band edges", "program": "VASP 6.6.1, with our DFT code for the band edges and the permittivity, and pydefect 0.10.1 for the correction", "known_error": "Twenty donors' levels were 0.15 eV from measured ones on average, but the seven deeper than 0.1 eV were 0.4 off and the worst 1.4; formation energies were 0.5 eV off for Schottky and Frenkel pairs, nearly all in halides, and a like calculation of neutral oxygen vacancies was 0.8 eV off."}, "notes": ["The remaining notes are on the crystal's structure and ground state.", "The gap in r²SCAN+rVV10 is typically 20 to 30% too narrow, by our tests."], "caution": "Some of these results are doubtful; see the notes after them.", "structure": {"cell": {"a": 6.322, "b": 13.014, "c": 22.477, "alpha": 89.91, "beta": 90.07, "gamma": 93.39}, "sites": [["Sb", "2i", 0.085, 0.4965, 0.3203], ["Sb", "2i", 0.1194, 0.773, 0.0878], ["Sb", "2i", 0.1436, 0.9837, 0.342], ["Sb", "2i", 0.3522, 0.9945, 0.8212], ["Sb", "2i", 0.385, 0.2706, 0.5869], ["Sb", "2i", 0.4142, 0.4834, 0.8418], ["P", "2i", 0.066, 0.4323, 0.1751], ["P", "2i", 0.114, 0.7965, 0.4467], ["P", "2i", 0.1411, 0.023, 0.1287], ["P", "2i", 0.3572, 0.9337, 0.6752], ["P", "2i", 0.3999, 0.2946, 0.9451], ["P", "2i", 0.4267, 0.5197, 0.6295], ["S", "2i", 0.0066, 0.5787, 0.1997], ["S", "2i", 0.0317, 0.76, 0.3612], ["S", "2i", 0.0502, 0.9126, 0.1895], ["S", "2i", 0.1194, 0.9032, 0.8997], ["S", "2i", 0.1548, 0.1983, 0.5022], ["S", "2i", 0.1578, 0.9253, 0.6037], ["S", "2i", 0.189, 0.1911, 0.9845], ["S", "2i", 0.2133, 0.6468, 0.8476], ["S", "2i", 0.2424, 0.6308, 0.6615], ["S", "2i", 0.1953, 0.8671, 0.7469], ["S", "2i", 0.2645, 0.4458, 0.5601], ["S", "2i", 0.2671, 0.4364, 0.943], ["S", "2i", 0.211, 0.3665, 0.2474], ["S", "2i", 0.282, 0.938, 0.4431], ["S", "2i", 0.2838, 0.9471, 0.0599], ["S", "2i", 0.2626, 0.424, 0.1036], ["S", "2i", 0.301, 0.6949, 0.4873], ["S", "2i", 0.2962, 0.4068, 0.3998], ["S", "2i", 0.3539, 0.1345, 0.1595], ["S", "2i", 0.3331, 0.7017, 0.0025], ["S", "2i", 0.3852, 0.1469, 0.348], ["S", "2i", 0.4526, 0.0795, 0.7004], ["S", "2i", 0.4726, 0.2599, 0.8594], ["S", "2i", 0.4906, 0.409, 0.6901]], "relaxed_in": "r²SCAN+rVV10", "starting_structure": "a measured one from the Crystallography Open Database"}, "values": {"host_band_gap_eV": 2.75, "stable_charges": [1, -1], "transition_levels": [{"charges": "+1/-1", "above_valence_band_eV": 1.6, "below_conduction_band_eV": 1.15}], "formation_energy_with_fermi_level_at_valence_band_top_eV": {"+1": -0.65, "0": 1.27, "-1": 2.54}, "formation_energy_with_fermi_level_in_mid_gap_eV": 0.72, "growth_for_these_energies": {"favours_the_defect": "most", "chemical_potentials_from_elements_at_0_K_eV": {"F": -3.4, "S": -0.44}, "in_equilibrium_with": ["elemental P", "solid Sb₂S₃ from the Materials Project", "solid PSF₃ (structure by analogy)"]}, "capture_of_a_carrier": {"charge_before": 0, "captures": "electron", "zero_phonon_line_eV": 1.48, "relaxation_energy_eV": 1.37, "mean_phonon_energy_meV": null, "huang_rhys_factor": null, "classical_barrier_to_nonradiative_capture_eV": null, "emission_peak_if_radiative_eV": null, "emission_width_at_300_K_eV": null}}, "ground_state": {"method": "r²SCAN+rVV10", "program": "our DFT code", "energy_above_hull_meV_per_atom": 0, "magnetic_order": "none"}, "notes_on_the_results": {"notes": ["Charges from +1 to −1 were calculated, in a supercell of 144 atoms whose images lie 12.6 Å apart. There, at one mean-value k-point, away from Γ, VASP relaxed 13 defect structures with PBEsol, and then, with r²SCAN+rVV10, the best at each charge that the defect held. A relaxation stops, often at its first step in the second functional, once it is predicted to gain under 4 meV more in the first or 8 meV in the second, and that gain is counted. One that runs out of steps may have up to 50 meV left. The size correction (after Kumagai and Oba) uses a static permittivity of 7 to 22 by axis. Of three sites it is on the one that is lowest at a charge of +1, by 0.07 and 0.18 eV in PBEsol. Its other charges were started only there, and on another site its levels may differ. Of the 24 sites that S has, only three were calculated.", "Aligned by the mean electrostatic potential, HSE06's valence-band top lies 0.31 eV below r²SCAN+rVV10's, and its conduction-band bottom 0.25 eV above r²SCAN+rVV10's, whose gap is 2.19 eV with the supercell's settings. These values leave out spin–orbit coupling, which narrows the ground state's gap by 0.04 eV. Unless it is said below, a deep level stays put while those edges move, so its depth changes by that edge's shift.", "The level (+1/−1) takes more than one electron at once (negative U), and there the charge 0 lies 0.33 eV higher.", "At a charge of +1, it has 1 P at 1.61 Å, where S had 1 P at 2.04 Å and 1 Sb at 2.61 Å (of which 1 Sb is now 3.04 Å away), and lies 0.6 Å off the site. At a charge of −1, it has 1 Sb at 1.95 Å, where S had 1 P at 2.04 Å and 1 Sb at 2.61 Å (of which 1 P is now 3.08 Å away), and lies 1.4 Å off the site, and one Sb atom has moved 0.8 Å towards the defect's site.", "At a charge of 0 the defect can capture an electron from the conduction-band bottom, which frees 1.48 eV. The atoms then rearrange, by 16.3 amu^½ Å in mass-weighted distance, and give 1.37 eV to phonons, so the emission peaks at 0.11 eV. Of that relaxation, 0.08 eV is the correction for the cell's size, mostly for the ions' polarisation beyond it. The motion and its forces are only those within the cell. An atom moves by 1.5 Å or more, so that distance is too long if a like site lies nearer. By the forces that set off that motion, the phonons' mean energy is 13 meV, and so the Huang–Rhys factor is 109. That makes the band 0.31 eV wide at half its height in the cold, and 0.63 eV at 300 K. The two states' parabolas cross 0.00 eV up, which is the classical barrier to capture without light. Any error in HSE06's gap passes into these energies. This capture is at the level (0/−1), 1.27 eV above the valence-band top and 1.48 eV below the conduction-band bottom. That isn't among the levels above, since the state at a charge of 0 misses being stable by 0.33 eV where it comes nearest. In that state, with one unpaired electron and 68% of the atoms' spin on one Sb, it has 1 P at 1.60 Å, where S had 1 P at 2.04 Å and 1 Sb at 2.61 Å (of which 1 Sb is now 3.17 Å away), and lies 0.8 Å off the site. One pair of parabolas doesn't describe so long a move, so the phonons' energy, the Huang–Rhys factor and the barrier can't be trusted. By these energies so much of what the capture frees goes to phonons that it would hardly give light, so its peak and width are only for information. The electron is taken from its band's edge, though by this method it first traps itself in this crystal, by 0.27 eV, which would lower the zero-phonon line by as much. In our tests in GaN, this method's emission peaks were 0.15 to 0.9 eV too low.", "F₂ is taken as no richer than at 1000 K and 1 bar, and all else is at 0 K. With the Fermi level less than 0.65 eV above the valence-band top, or less than 0.21 eV below the conduction-band bottom, its energy is below zero, so it would form until it had pushed the Fermi level back.", "Only the nearest neighbours are listed, so longer bonds may be left out. HSE06 often makes so wide a gap too narrow, by a few tenths of an eV or, in the widest, by over 2 eV, so levels may lie further from one edge or both than is given, and one just inside the true gap may be missed. The edges' error also passes into the formation energies of charged states, and of those with a shallow or localised carrier."]}, "run_times": {"this_property": ["Our DFT code, r²SCAN single point, 2 runs (72 atoms): 3 s (6 k-points) and 3 s (24 k-points) on one H100 GPU.", "Our DFT code, r²SCAN single point with band energies, 3 runs (72 atoms, 6 k-points): from 24 s (bands at 14 k-points) to 55 s (bands at 32 k-points) on 16 vCPUs (AMD EPYC), summing to 2.2 min.", "Our DFT code, r²SCAN single point with band energies (72 atoms, 12 k-points, bands at 4 k-points): 4 s on one H100 GPU.", "Our DFT code, HSE06 single point (72 atoms, 4 k-points): 5.5 min on 32 vCPUs (AMD EPYC).", "Our DFT code, r²SCAN DFPT Γ-point phonons, permittivity and Born charges with their ground state (72 atoms, 8 k-points, further k-points of its own for the field's response): 53 min on 16 vCPUs (Intel Xeon).", "pydefect, finite-size charge corrections, 14 runs: 2 to 4 s each on 4 vCPUs, summing to 44 s.", "Its runs, timed or not, include those on the perfect crystal, and any on an element, but not those behind its hull of competing phases."]}}